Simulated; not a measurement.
{"formula": "BaGeO2S", "space_group": "Cmcm", "property": "spin–orbit splittings at the band edges", "method": {"name": "r²SCAN with spin–orbit coupling", "program": "dft", "known_error": "In our tests on 11 semiconductors with no atom heavier than tellurium, r²SCAN's split-off energies were typically 5% under the measured ones (in Carrier and Wei, arXiv:cond-mat/0403409), while its gaps are usually too narrow, and its spin splittings have had only one test against measurement (Sakano et al., arXiv:1205.3005)."}, "notes": ["The bands, and so the gap, were made self-consistent with spin–orbit coupling, with no atom moved.", "The crystal has an inversion, which with time reversal keeps every level twofold, so no band's spins are split.", "The remaining notes are on the crystal's structure and ground state.", "The gap in r²SCAN is typically 20 to 30% too narrow, by our tests."], "structure": {"cell": {"a": 6.203, "b": 12.258, "c": 5.311}, "sites": [["Ba", "4c", 0, 0.1393, 0.25], ["Ge", "4c", 0, 0.5364, 0.25], ["O", "8e", 0.3003, 0, 0], ["S", "4c", 0, 0.7179, 0.25]], "relaxed_in": "r²SCAN", "starting_structure": "a calculated one from the Alexandria database"}, "values": {"r²SCAN_gap_without_the_coupling_eV": 3.4, "r²SCAN_gap_with_the_coupling_eV": 3.38, "valence_top_at": "Γ", "conduction_bottom_at": "Γ", "valence_spin_splitting_meV": 0, "valence_spin_splitting_coefficient_α_eV_Å": 0, "conduction_spin_splitting_meV": 0, "conduction_spin_splitting_coefficient_α_eV_Å": 0}, "ground_state": {"method": "r²SCAN", "program": "dft", "energy_above_hull_meV_per_atom": 74, "magnetic_order": "none"}, "notes_on_the_results": {"notes": ["Without the coupling, neither edge is a threefold level that lies clear of the other bands, so no split-off energy is given."]}, "run_times": {"this_property": ["r²SCAN+SOC single point with band energies (10 atoms, 48 k-points, with a search for the band edges over many further k-points): 10 s on 16 vCPUs (AMD EPYC)."]}}